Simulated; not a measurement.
{"formula": "Sr8Au2Sn", "space_group": "C2/m", "property": "electric field gradients and quadrupole couplings", "method": {"name": "r²SCAN", "program": "dft", "known_error": "These runs use's own PAW data, which differ from the ground state's."}, "notes": ["The gradients are for atoms at rest. Vzz is the tensor's principal value of largest size. A coupling is the size of eQVzz/h, for the isotope's tabulated quadrupole moment Q (Stone, IAEA, INDC(NDS)-0833, 2021). A site's number counts its element's sites in the structure's order.", "Spin–orbit coupling is left out, which can move the gradients at and beside Au and Sn. In our tests it moved some heavy elements' by next to nothing, and Bi's in Bi₂Se₃ by over half."], "caution": "Some of these results are doubtful; see the notes after them.", "structure": {"cell": {"a": 10.037, "b": 14.649, "c": 6.01, "beta": 103.81}, "sites": [["Sr", "4g", 0, 0.241, 0], ["Sr", "4i", 0.3727, 0, 0.1964], ["Sr", "8j", 0.1935, 0.132, 0.586], ["Au", "4h", 0, 0.3156, 0.5], ["Sn", "2a", 0, 0, 0]], "relaxed_in": "r²SCAN", "starting_structure": "a calculated one from the Alexandria database"}, "values": {"sites": {"Sr1": {"Vzz_1e21_V_per_m2": 5.43, "asymmetry": 0.11, "isotope": "87Sr", "quadrupole_coupling_size_MHz": 40.0, "highest_NQR_line_MHz": 6.67}, "Sr2": {"Vzz_1e21_V_per_m2": 5.86, "asymmetry": 0.35, "isotope": "87Sr", "quadrupole_coupling_size_MHz": 43.2, "highest_NQR_line_MHz": 7.13}, "Sr3": {"Vzz_1e21_V_per_m2": 3.63, "asymmetry": 0.98, "isotope": "87Sr", "quadrupole_coupling_size_MHz": 26.8, "highest_NQR_line_MHz": 4.09}, "Au": {"Vzz_1e21_V_per_m2": -10.3, "asymmetry": 0.44, "Vzz_axis": "at 86° to its shortest bond (to Sr)", "isotope": "197Au", "quadrupole_coupling_size_MHz": 136, "highest_NQR_line_MHz": 70.1}, "Sn": {"Vzz_1e21_V_per_m2": 9.76, "asymmetry": 0.79}}}, "ground_state": {"method": "r²SCAN", "program": "dft", "energy_above_hull_meV_per_atom": 102, "magnetic_order": "none", "kind_of_order_is_decided_in_this_method": false}, "notes_on_the_results": {"notes": ["By Löwdin's projections in the DFT code, Au's d orbitals hold 9.65 electrons, and dxy + dx²−y² − (dxz + dyz)/2 − dz² is 0.00, with z along the axis of Vzz. These counts move charge from anions to cations, so they compare only between sites with like neighbours, and to about 0.03 electron. A positive imbalance makes Vzz more positive, but uneven p orbitals, which aren't counted, often outweigh it.", "The gradient at Au is less sure than the known error says. Those of linear gold(I) were 11 to 38% too small, and those of square-planar gold(III) up to 1.9 mm/s off, most of all where the measured one is near zero.", "At Sr1, Sr2, Sr3 and Sn, a coarser mesh of k-points may change the gradient by up to a quarter, or by 0.04 × 10²¹ V/m² where it is small.", "Where the asymmetry is near 1, Vzz's sign and axis say little."]}, "run_times": {"this_property": ["r²SCAN single point with electric field gradients (11 atoms, 441 k-points): 4.8 min on 4 vCPUs (Intel Xeon).", "r²SCAN single point with electric field gradients on a coarser k-mesh as a check (11 atoms, 216 k-points): 93 s on 4 vCPUs (Intel Xeon).", "r²SCAN single point (11 atoms, 216 k-points): 14 s on 16 vCPUs (AMD EPYC).", "Together these used 29 vCPU-minutes."]}}